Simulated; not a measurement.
{"formula": "Cs2LiBiBr6", "space_group": "Fm-3m", "property": "band gap under pressure", "method": {"name": "r²SCAN+rVV10, from cells of slightly less and more volume with the shape and atoms relaxed, at 0 K", "program": "dft", "known_error": "In our tests of r²SCAN on nine mostly stiff crystals without moments, the gap's dE/d ln V was on average 1.0 eV from the measured one and its dE/dP 7 meV per GPa, though a soft crystal's error per GPa can be many times that."}, "notes": ["The slopes leave out spin–orbit coupling, which can change them.", "The remaining notes are on the crystal's structure and ground state.", "Without spin–orbit coupling, the gap in r²SCAN+rVV10 of a compound of Pb, Bi or Po can be far wider than the real one, as it is in PbTe and Bi₂Te₃.", "With spin–orbit coupling a gap in r²SCAN+rVV10 is usually too narrow, so it needn't be nearer the real one than the gap without."], "caution": "Some of these results are doubtful; see the notes after them.", "structure": {"cell": {"a": 11.069}, "sites": [["Cs", "8c", 0.25, 0.25, 0.25], ["Li", "4a", 0, 0, 0], ["Bi", "4b", 0.5, 0.5, 0.5], ["Br", "24e", 0.2437, 0, 0]], "relaxed_in": "r²SCAN+rVV10", "starting_structure": "a calculated one from the Materials Project"}, "values": {"gap_slope_with_pressure_meV_per_GPa": -9.2, "gap_slope_with_log_volume_eV": 0.2, "least_direct_gap_slope_with_log_volume_eV": -0.89, "hydrostatic_bulk_modulus_GPa": 21.8}, "ground_state": {"method": "r²SCAN+rVV10", "program": "dft", "energy_above_hull_meV_per_atom": 1, "band_gap_eV": 3.31, "band_gap_with_spin_orbit_eV": 2.37, "magnetic_order": "none"}, "notes_on_the_results": {"notes": ["With 2% less and more volume (steps of 0.02 in ln V), and the shape and atoms relaxed, the pressure changes by +0.46 and −0.41 GPa, which is a bulk modulus of 21.8 GPa.", "The r²SCAN+rVV10 gap changes by −4 meV when squeezed and by +4 meV when stretched, so dE/d ln V is 0.20 eV and dE/dP is −9.2 meV per GPa.", "The least direct gap changes by +18 meV when squeezed and by −17 meV when stretched, so its dE/d ln V is −0.89 eV and its dE/dP is 40.6 meV per GPa.", "A slope of under 1 eV in the volume is within the method's error, so even its sign is unsure."]}, "run_times": {"this_property": ["r²SCAN+rVV10 relaxation in a fixed cell, 3 runs (10 atoms, 5×5×5 k-mesh): from 6 s (2 steps) to 8 s (3 steps) on 16 vCPUs (Intel Xeon), summing to 21 s.", "r²SCAN+rVV10 single point with band energies, 3 runs (10 atoms, 3×3×3 k-mesh, bands at 10 k-points): 10 to 11 s each on 4 vCPUs (Intel Xeon), summing to 31 s.", "Together these used 7.7 vCPU-minutes."]}}